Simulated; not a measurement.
{"formula": "Rb3TlPu2O9", "space_group": "P-3m1", "property": "band gap", "method": {"name": "HSE06, without phonons or spin–orbit coupling", "program": "dft", "known_error": "We have no test on such magnets, and in our tests on four magnetic dioxides of actinides HSE06 missed the measured gap by 0.3 eV on average."}, "notes": ["Spin–orbit coupling, which is left out, splits a partly filled f shell, and may change this gap markedly.", "The remaining notes are on the crystal's structure and ground state.", "A partly filled 5f shell has several states in r²SCAN, and a calculation can end in one that is up to 0.1 eV per atom above the lowest, with another gap and another ranking of the magnetic orders.", "r²SCAN puts the filled 5f levels of plutonium too high and the empty ones too low, so the real gap may be much wider than r²SCAN's, as it was by 1.5 to 2 eV in our tests of three dioxides.", "r²SCAN can choose the wrong magnetic order, or give one to a crystal that really has none."], "caution": "The crystal's structure or ground state is in some doubt; see the notes after the results.", "values": {"band_gap_eV": 1.77, "gap_type": "indirect", "valence_top_at": "K", "conduction_bottom_at": "A", "least_direct_gap_eV": 1.81, "least_direct_gap_at": "A", "band_gap_with_spin_orbit_eV": null}, "structure": {"cell": {"a": 6.191, "c": 7.788}, "sites": [["Rb", "1a", 0, 0, 0], ["Rb", "2d", "1/3", "2/3", 0.3474], ["Tl", "1b", 0, 0, 0.5], ["Pu", "2d", "1/3", "2/3", 0.8506], ["O", "3e", 0.5, 0, 0], ["O", "6i", 0.1874, 0.8126, 0.7074]], "relaxed_in": "r²SCAN", "starting_structure": "a calculated one from the Alexandria database"}, "ground_state": {"method": "r²SCAN", "program": "dft", "energy_above_hull_meV_per_atom": 87, "band_gap_eV": 0.91, "band_gap_with_spin_orbit_eV": 0.74, "magnetic_order": "antiferromagnetic", "kind_of_order_is_decided_in_this_method": false}, "notes_on_the_results": {"notes": ["HSE06 with spin–orbit coupling isn't set up here for magnets. The change that the coupling makes in r²SCAN would leave a gap of 1.60 eV, but what it does to this partly filled shell there needn't hold in HSE06.", "The remaining notes are on the crystal's structure and ground state.", "The ground state's moments on plutonium are the spins alone, without the orbital moments that spin–orbit coupling brings. The real moments on plutonium, and their order, may be quite different, or they may vanish.", "The magnetic order is undecided, since a last start reached a state below the one that is given, and no other orders were tried there.", "Relaxed from the opposed order's symmetrised structure, with the net moment held at 4 μB in the primitive cell, the crystal reaches a state with parallel spins that lies 30 meV per Pu below the state that is given. That shifts atoms by up to 0.23 Å, and the gain includes any tilts or other moves that come with it."]}, "run_times": {"this_property": ["HSE06 single point with band energies (15 atoms, 36 k-points, bands at 3 k-points, spin-polarised): 5.0 min on 16 vCPUs (Intel Xeon).", "PBEsol+U single point, 2 runs (15 atoms, 18 k-points, spin-polarised): 28 s each on 4 vCPUs (Intel Xeon).", "PBEsol+U search for the lowest filling of the orbitals (15 atoms, 18 k-points, spin-polarised, light settings): 17 s on 4 vCPUs (Intel Xeon).", "HSE06 single point (15 atoms, 36 k-points, spin-polarised): 2.2 min on 16 vCPUs (Intel Xeon).", "Together these used 2.0 vCPU-hours."]}}